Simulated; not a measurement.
{"formula": "Y3ScO6", "space_group": "Ia-3", "property": "Bader charges", "method": {"name": "r²SCAN, with Bader's analysis of the density", "program": "our DFT code", "known_error": "In our tests on over 100 crystals, our DFT code's and VASP's mean charges of an element differed by 0.01 e in the median, and by about 0.3 e at most, in perchlorates, where our DFT code's match a calculation with all the electrons."}, "notes": ["A Bader charge is not an oxidation state: in a salt it's usually smaller, and in an alloy it also counts how the atoms share the space.", "Our own script averages the atoms' charges, and gives any maximum of the density on a bond between two like atoms of a non-metal or metalloid to those atoms.", "The remaining notes are on the crystal's structure and ground state.", "The gap in r²SCAN is typically 20 to 30% too narrow, by our tests."], "caution": "The crystal's structure or ground state is in some doubt; see the notes after the results.", "structure": {"cell": {"a": 10.421}, "sites": [["Y", "24d", 0.2856, 0, 0.25], ["Sc", "8a", 0, 0, 0], ["O", "48e", 0.0921, 0.1357, 0.6277]], "relaxed_in": "r²SCAN", "starting_structure": "an ordered model of a disordered alloy, made by putting other elements into a structure from the Materials Project or the Crystallography Open Database and relaxing it with the learned potential PET-OMat"}, "values": {"mean_charges_e": {"Y": 2.2, "Sc": 2.11, "O": -1.45}, "mean_basin_volumes_Å3": {"Y": 12.8, "Sc": 8.9, "O": 15.7}}, "ground_state": {"method": "r²SCAN", "program": "our DFT code", "energy_above_hull_meV_per_atom": 29, "magnetic_order": "none"}, "notes_on_the_results": {"notes": ["The remaining notes are on the crystal's structure and ground state.", "The crystal lies 29 meV per atom above another structure of this formula, one built by analogy with a form of Ho₃ScO₆, in space group R-3."]}, "run_times": {"this_property": ["Our DFT code, r²SCAN single point with Bader charges (40 atoms, 4×4×4 k-mesh): 27 s on 4 vCPUs (AMD EPYC)."]}}